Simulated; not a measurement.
{"material": "amorphous Si₄₃La₂₄Nb₁₉Bi₁₄ oxide", "nominal_atomic_percent": {"Bi": 4.82, "La": 8.26, "Nb": 6.54, "O": 65.58, "Si": 14.8}, "how_its_cells_were_made": "The learned potential PET-MAD-S 1.6 cooled 6 melts of about 102 atoms (starting temperature 3700 to 4100 K) at 80 to 91 K/ps, with its pressure corrected to DFT's, to 45% of their starting temperature, and then to 300 K in a few ps. VASP, in r²SCAN+rVV10 without spin, then relaxed each glass's atoms and volume at 0 K. Springs kept the hot anions from pairing. So fast a quench leaves more disorder than a real glass has, and the composition may really crystallise or unmix.", "cell": "Number 1 of 6. One cell's values scatter about the glass's.", "atoms_in_the_cell": {"Bi": 5, "La": 8, "Nb": 7, "O": 67, "Si": 15}, "structure": {"method": "A learned potential's quench, last relaxed in r²SCAN+rVV10 by our DFT code.", "cubic_cell_side_angstrom": 11.542, "positions_angstrom": {"Bi": [[2.59, 7.92, 8.28], [10.44, 4.62, 7.31], [9.68, 7.31, 9.55], [5.54, 6.17, 7.22], [7.35, 9.74, 6.95]], "La": [[10.19, 10.77, 4.17], [8.59, 9.84, 0.64], [9.31, 6.26, 1.92], [4.63, 1.92, 5.5], [0.49, 3.46, 3.21], [6.38, 0.52, 9.82], [3.2, 10.01, 4.33], [3.65, 3.18, 9.23]], "Nb": [[3.91, 10.95, 7.56], [8.08, 3.7, 4.64], [7.28, 4.34, 9.94], [8.82, 7.1, 5.7], [4.79, 9.38, 0.56], [0.52, 5.03, 10.76], [2.41, 4.8, 5.88]], "O": [[10.25, 6.24, 11.29], [9.65, 6.71, 4.14], [8.68, 9.03, 5.34], [9.55, 2.03, 7.73], [11.09, 3.36, 11.13], [2.14, 2.45, 2.18], [8.44, 11.29, 2.51], [7.39, 0.42, 7.65], [0.72, 9.53, 3.74], [10.15, 9.05, 2.26], [8.46, 3.45, 11.22], [5.64, 2.8, 10.79], [7.52, 4.84, 3.03], [0.43, 1.71, 6.87], [4.92, 11.05, 5.94], [8.67, 11.4, 10.2], [7.27, 7.51, 7.08], [3.71, 3.9, 6.91], [6.23, 10.42, 0.08], [1.04, 4.94, 1.34], [2.17, 10.88, 8.66], [5.43, 3.7, 1.75], [3.12, 9.28, 6.79], [7.42, 2.58, 6.14], [10.35, 9.44, 10.44], [0.39, 7.18, 2.33], [6.99, 5.63, 11.39], [5.18, 10.31, 8.72], [9.12, 9.68, 8.18], [10.05, 11.43, 6.3], [2.46, 0.33, 5.92], [3.94, 0.89, 3.51], [5.29, 7.66, 11.5], [9.54, 1.63, 1.18], [4.59, 9.52, 2.31], [0.96, 11.4, 10.99], [2.16, 2.79, 5.13], [1.69, 1.86, 9.37], [11.06, 0.07, 8.79], [7.55, 7.78, 1.32], [2.55, 6.38, 6.81], [6.88, 1.48, 1.13], [5.73, 3.72, 4.39], [1.34, 6.82, 11.3], [2.18, 4.55, 10.22], [4.25, 1.44, 0.92], [10.02, 4.02, 1.87], [4.55, 7.42, 8.52], [2.78, 5.29, 4.06], [3.16, 9.95, 11.28], [2.95, 6.87, 1.93], [2.33, 11.4, 1.78], [5.72, 4.88, 8.92], [7.75, 7.99, 10.35], [8.02, 2.16, 3.41], [11.49, 5.43, 8.97], [0.98, 9.33, 1.09], [4.4, 1.26, 8.02], [7.3, 2.66, 8.8], [9.85, 3.63, 4.82], [0.33, 1.09, 4.29], [3.69, 7.78, 4.36], [5.13, 5.98, 3.03], [10.18, 6.73, 6.9], [0.57, 4.67, 5.97], [7.88, 5.36, 5.71], [8.52, 5.25, 8.97]], "Si": [[7.92, 1.92, 7.52], [5.9, 4.57, 3.03], [3.16, 1.24, 2.15], [6.86, 7.23, 11.49], [9.76, 10.53, 9.4], [0.2, 8.79, 2.41], [10.66, 0.91, 7.33], [1.23, 0.36, 9.46], [9.79, 3.13, 0.53], [1.84, 10.55, 0.5], [1.34, 1.41, 5.52], [5.56, 2.4, 0.82], [1.51, 6.49, 1.32], [3.65, 6.55, 3.37], [8.2, 1.29, 2.09]]}}, "density": {"method": "The volume that VASP's r²SCAN+rVV10 gave after the learned potential's quench.", "known_error": "It was 4% from the measured density (root mean square) in 45 oxide glasses and dense films.", "g_per_cm3": 4.64}, "thermal_conductivity": {"method": "Calculated by the harmonic theory of Allen and Feldman, in r²SCAN+rVV10 without spin, by our plane-wave PAW DFT code. That relaxed the cell's atoms again at its volume, to 0.003 eV/Å, and found its force constants by perturbation theory, at 500 eV and Γ. They were interpolated to 4×4×4 wavevectors, with the long-ranged forces of the Born charges. A mode's diffusivity sums its couplings to the others by the heat flux, and we gave that sum's delta function a Gaussian's standard deviation of 1.1 meV, which is four spacings of the lower half of the modes. The modes have Bose–Einstein statistics, and the structure is frozen at every temperature. Anharmonicity, the long free paths of sound waves, any electrons' heat and a film's interfaces are left out.", "known_error": "It usually reads low, and it failed its check on films. For about 55 bulk oxide glasses at room temperature, it gave a median 0.8 of the measured value, and 0.65 to 1.1 for eight in ten. About a quarter of those were measured as diffusivities, which we multiplied by our own heat capacities. For 19 oxide and nitride films the median was 0.8 too, but that range was 0.5 to 1.6, and it predicted the changes between one laboratory's films no better than assuming none. In–Zn and In–Ga–Zn oxides read 0.45 to 0.75, and no oxide of Hf or Zr could be checked. Other temperatures are nearly unchecked, and the cold values can be much lower still, as Si₃N₄'s was at 100 K.", "at_300_k_w_per_m_k": 0.559, "along_x_y_and_z_at_300_k_w_per_m_k": [0.553, 0.584, 0.54], "by_temperature_w_per_m_k": {"100 K": 0.313, "150 K": 0.409, "200 K": 0.476, "250 K": 0.524, "300 K": 0.559, "400 K": 0.607, "500 K": 0.636, "600 K": 0.655}}, "dielectric_response": {"method": "Perturbation theory in r²SCAN+rVV10 by our DFT code, on a shifted 2×2×2 mesh, with the ions' part from the harmonic modes at Γ. One soft mode can dominate that part in a cell.", "known_error": "These weren't themselves checked against measurements. In 356 oxide cells both constants were a median 2% above those of a method in VASP, whose static constant erred by about 25% against measured oxides. That one was 1.6 to 1.8 times too high for five of nine films with much La or Zr, and only 0.4 to 0.6 of the four highest measured constants, those of Nb₂O₅, SrTa₂O₆, LaLuO₃ and a bismuth borate.", "electronic_dielectric_constant": 3.43, "static_dielectric_constant": 13.5, "mean_born_charges_e": {"Bi": 3.78, "La": 4.19, "Nb": 5.31, "O": -2.11, "Si": 3.44}}, "run_times": ["r²SCAN+rVV10 relaxation, perturbation theory with a field and Allen–Feldman sums in our DFT code (102 atoms): 644 s on 16 vCPUs (AMD EPYC)."]}